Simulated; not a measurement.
{"formula": "Hf3CoRu2", "space_group": "P4/mmm", "property": "magnetic moments under pressure", "method": {"name": "r²SCAN, from cells of slightly less and more volume with the shape and atoms relaxed, at 0 K", "program": "dft", "known_error": "In our tests of r²SCAN on three strongly magnetic metals, the net moment's fall with pressure was within 12% of the measured one in two of them, but three times too small in YFe₂, and in 29 crystals whose d ln m/d ln V was 1 or more, another meta-GGA found no magnetic order in half, and typically differed by a factor of two in the rest."}, "notes": ["The values leave out spin–orbit coupling.", "The remaining notes are on the crystal's structure and ground state.", "r²SCAN puts the magnetic metals Cr, Fe and Co too low in energy beside many of their compounds, so one that has been made can seem unstable, most of all where that element is among its competing phases.", "r²SCAN can give a metal moments that are too large, or that the real one lacks, and can choose the wrong order."], "values": {"log_moment_slope_with_log_volume": 1.81, "hydrostatic_bulk_modulus_GPa": 185}, "structure": {"cell": {"a": 3.207, "c": 9.673}, "sites": [["Hf", "1a", 0, 0, 0], ["Hf", "2g", 0, 0, 0.3368], ["Co", "1d", 0.5, 0.5, 0.5], ["Ru", "2h", 0.5, 0.5, 0.1679]], "relaxed_in": "r²SCAN", "starting_structure": "a calculated one from the Alexandria database"}, "ground_state": {"method": "r²SCAN", "program": "dft", "energy_above_hull_meV_per_atom": 17, "magnetic_order": "ferromagnetic"}, "notes_on_the_results": {"notes": ["With 2% less and more volume (steps of 0.02 in ln V), and the shape and atoms relaxed, in the same magnetic order, the pressure changes by +3.84 and −3.56 GPa, which is a bulk modulus of 185 GPa. Each 1% of volume changes a by 0.32% and c by 0.37%.", "The integral of the spin density's size, which is 0.35 μB per atom, changes by −3.62% when squeezed and by +3.61% when stretched, so d ln m/d ln V is 1.81. The net moment changes by −0.004 and +0.003 μB per formula unit."]}, "run_times": {"this_property": ["r²SCAN relaxation in a fixed cell, 5 runs (6 atoms, 864 k-points, spin-polarised): from 9 s (3 steps) to 26 s (2 steps) on 16 vCPUs, summing to 88 s."]}}